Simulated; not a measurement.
{"formula": "LaMg2Pd2Ga2", "space_group": "R-3m", "property": "plasma frequency and Fermi velocity", "method": {"name": "r²SCAN", "program": "The DFT code and BoltzTraP2 26.3.1", "known_error": "In our tests on 28 metals, its plasma frequencies missed the measured ones by 13% in the median and were mostly too high, most of all in the magnets Fe and FeSn, at 1.7 and 2.6 times the measured."}, "notes": ["BoltzTraP2 interpolated the bands from 438 irreducible k-points. The sums over the Fermi surface are at 300 K, without spin–orbit coupling. The plasma frequency is Drude's, unscreened. All electrons are taken to have one mean free path λ, which isn't calculated. Correlations that make electrons heavier are left out."], "values": {"plasma_frequency_eV": 4.83, "rms_fermi_velocity_1e5_m_per_s": 6.15, "resistivity_times_mean_free_path_1e-16_ohm_m2": 13.8, "lowest_plasma_frequency_eV": 3.48, "highest_plasma_frequency_eV": 5.37, "resistivity_times_mean_free_path_along_best_axis_1e-16_ohm_m2": 11.7, "resistivity_times_mean_free_path_along_worst_axis_1e-16_ohm_m2": 21.2}, "structure": {"cell": {"a": 4.449, "c": 24.732}, "sites": [["La", "3a", 0, 0, 0], ["Mg", "6c", 0, 0, 0.1358], ["Pd", "6c", 0, 0, 0.2462], ["Ga", "6c", 0, 0, 0.4172]], "relaxed_in": "r²SCAN", "starting_structure": "a calculated one from the Alexandria database"}, "ground_state": {"method": "r²SCAN", "program": "dft", "energy_above_hull_meV_per_atom": 96, "magnetic_order": "none"}, "notes_on_the_results": {"notes": ["The plasma frequency is 5.37 eV in the ab plane and 3.48 along c, with a root mean square of 4.83. On their own k-mesh, these sums have 0.48 states per eV and atom at the Fermi level.", "The resistivity times λ is 11.7 × 10⁻¹⁶ Ω m² in the ab plane and 21.2 along c, with a harmonic mean of 13.8."]}, "run_times": {"this_property": ["r²SCAN single point with band energies, 2 runs (7 atoms, 392 k-points): 14 s (bands at 66 k-points) and 21 s (bands at 169 k-points) on 4 vCPUs (AMD EPYC).", "r²SCAN single point with band energies, 3 runs (7 atoms, 392 k-points): from 9 s (bands at 438 k-points) to 16 s (bands at 320 k-points) on 16 vCPUs (AMD EPYC), summing to 37 s.", "BoltzTraP2, band interpolation and Boltzmann transport, 3 runs (7 atoms, 6 bands): from 6 s (66 irreducible k-points) to 7 s (169 irreducible k-points) on 4 vCPUs (AMD EPYC), summing to 19 s.", "Together these used 13 vCPU-minutes."]}}